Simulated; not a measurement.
{"formula": "Li4Cu3MnO8", "space_group": "R-3m", "property": "magnetic ground state among collinear orders", "method": {"name": "r²SCAN+U (U = 3 eV on Cu and 1.7 eV on Mn)", "program": "dft", "known_error": "On oxides and halides with a U in our tests, it told rightly whether a magnet has a net moment or is an antiferromagnet in 158 of 184, missed measured ordered moments by 0.3 μB on average, and gave an order to 10 of 11 that really have none. Its competing phases and elements may have used any of our builds. Put on one zero, their energies agreed within 0.13 meV per atom in nine of ten, but about one magnetic run in fifty ended in another state."}, "notes": ["The moments are spins alone, and a site's is that within a sphere whose radius is about 0.4 of its atom's shortest bond.", "A label such as O1 counts that element's sites, in the structure's order."], "caution": "Some of these results are doubtful; see the notes after them.", "structure": {"cell": {"a": 5.801, "c": 14.208}, "sites": [["Li", "3a", 0, 0, 0], ["Li", "9e", 0.5, 0, 0], ["Cu", "9d", 0.5, 0, 0.5], ["Mn", "3b", 0, 0, 0.5], ["O", "6c", 0, 0, 0.2389], ["O", "18h", 0.156, 0.844, 0.577]], "relaxed_in": "r²SCAN+U (U = 3 eV on Cu and 1.7 eV on Mn)", "starting_structure": "a calculated one from the Alexandria database"}, "values": {"magnetic_order": "antiferromagnetic", "kind_of_order_is_decided_in_this_method": false, "net_moment_μB_per_formula_unit": 0.0, "site_moments_μB": {"Cu": [0.87, -0.87], "Mn": [2.66, -2.66], "O1": [0.38, -0.38], "O2": [0.25, -0.25]}, "list_of_orders": [{"order": "the ground state's order (spins opposed in none of the Cu–Cu pairs at 2.89 Å, all of the Cu–Mn pairs at 2.89 Å, none of the Cu–Cu pairs at 5.01 Å and all at 5.04 Å)", "energy_meV_per_magnetic_atom": -37}, {"order": "Cu opposed to Mn (spins opposed in none of the Cu–Cu pairs at 2.89 Å, all of the Cu–Mn pairs at 2.89 Å, none of the Cu–Cu pairs at 5.01 Å and none at 5.04 Å)", "energy_meV_per_magnetic_atom": -34}, {"order": "spins opposed in none of the Cu–Cu pairs at 2.89 Å, none of the Cu–Mn pairs at 2.89 Å, none of the Cu–Cu pairs at 5.01 Å and all at 5.04 Å", "energy_meV_per_magnetic_atom": -3.6}, {"order": "parallel spins", "energy_meV_per_magnetic_atom": 0}]}, "ground_state": {"method": "r²SCAN+U", "program": "dft", "energy_above_hull_meV_per_atom": 52}, "notes_on_the_results": {"notes": ["By their coarse meshes of k-points, the list's energies can be several meV off.", "The magnetic order is undecided, since the lowest states are too close to rank with confidence. One of them has a net moment of 2.0 μB per formula unit, and the values are for another. Spins are opposed in all of the Cu–Mn pairs at 2.90 Å.", "This is the lowest state found from 19 collinear starts. The list's distances and energies, per Cu or Mn atom, are from rougher runs with fewer k-points, on the structure relaxed from parallel spins. With the two compared states relaxed and with the full k-points, this state lies 38 meV per Cu or Mn atom below parallel spins. The list leaves out further states, from +14.0 up.", "The Mn ions lie on a symmetry axis and, by a rough count from the net moment, may have their d level partly filled. Uniform strains that split it led to no clearly lower state, but no run started from a Jahn–Teller distortion that alternates from ion to ion. So r²SCAN+U could have missed a gap that needs such a distortion, or an order of the orbitals or charges.", "The electrons with a U may settle in several states, and this is the lowest that a search found in this cell.", "The ground state's Fermi level lies about 0.3 eV above a gap of about 0.7 eV, with 2 electrons between them for every 32 atoms, and about 0.4 eV below a gap of about 0.3 eV, with 4 holes between them for every 32 atoms.", "The crystal comes out as a metal with its U, which suits insulators: a U favours moments, and an order of charges or orbitals that would open a gap can be missed."]}}